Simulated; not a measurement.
{"formula": "La3YPt8", "space_group": "R3m", "property": "optical response and colour of a metal", "method": {"name": "r²SCAN", "program": "dft", "known_error": "In our tests on 21 metals, its reflectance near 633 nm missed the measured one by 4 percentage points in the median, but by 19 to 28 in copper, TiN and AuAl₂, and in an earlier test by 38 in VN."}, "notes": ["The spectrum is that of independent particles, without local fields or spin–orbit coupling. The free electrons' damping isn't calculated, but taken as 0.1 eV. The transitions between bands are smeared by 0.1 eV, and their lifetimes, which would smooth peaks and dips, are left out.", "A reflectance is a flat surface's at normal incidence, and the colour is that of its mirror reflection in daylight. They and ε are means over polarisations. The film is free-standing and has that mean ε, and the sunlight is AM1.5G. The sphere is far smaller than the wavelength, and a value for a range is a mean over photon energy.", "r²SCAN misplaces the f levels of La, so the transitions from or to them are unreliable.", "The lowest plasmon is taken as the first energy at which ε₁ rises through zero with an ε₂ under 2, or under 5 if that zero is sharp. The strongest peak of energy loss can lie far higher. Over 8 eV ε₁ often grazes zero, so the plasmon can be many eV wide, and another zero could have counted. Its energy hasn't been tested against measurement."], "values": {"unscreened_plasma_energy_of_free_electrons_eV": 2.82, "least_unscreened_plasma_energy_over_polarisations_eV": 2.7, "polarisation_of_plasmon_and_onset": "none, as they are those of the mean ε", "lowest_plasmon_eV": 12.18, "interband_onset_eV": null, "reflectance_percent": {"450 nm": 52, "550 nm": 58, "633 nm": 60, "650 nm": 60}, "permittivity_at_633_nm": {"ε1": -2.3, "ε2": 27}, "interband_ε2": {"0.5 eV": 71, "0.75 eV": 64, "1 eV": 45, "1.25 eV": 28, "1.5 eV": 29, "2 eV": 26, "3 eV": 18, "5 eV": 9.1}, "plasmonic_quality_−ε1/ε2_at_633_nm": 0.09, "colour_CIELAB": {"L*": 80, "a*": 1, "b*": 4, "C*": 4}, "sunlight_absorbed_by_an_opaque_piece_percent": 41, "daylight_through_a_10_nm_film_percent": 20, "width_of_hyperbolic_range_eV": 0.0, "absorption_of_a_small_sphere_in_water_um2_per_um3": {"400 to 700 nm": 13, "700 to 1350 nm": 4.2}, "mean_interband_ε2_from_800_to_2500_nm": 46}, "structure": {"cell": {"a": 5.5, "c": 26.961}, "sites": [["La", "3a", 0, 0, 0], ["La", "3a", 0, 0, 0.1257], ["La", "3a", 0, 0, 0.5006], ["Y", "3a", 0, 0, 0.6249], ["Pt", "3a", 0, 0, 0.3125], ["Pt", "3a", 0, 0, 0.8128], ["Pt", "9b", 0.1663, 0.8337, 0.8974], ["Pt", "9b", 0.1677, 0.8323, 0.3949]], "relaxed_in": "r²SCAN", "starting_structure": "a calculated one from the Alexandria database"}, "ground_state": {"method": "r²SCAN", "program": "dft", "energy_above_hull_meV_per_atom": 24, "magnetic_order": "none"}, "notes_on_the_results": {"notes": ["The free electrons' plasma energy is 2.82 eV (2.9 across c and 2.7 along c). The mean ε₁ first rises through zero at 0.33 eV, but with an ε₂ of 95 that is too damped to count as a plasmon. The lowest zero that is sharp, or has little loss, is the plasmon at 12.18 eV.", "The mean ε₂ of the transitions between bands is already over 1 at 0.3 eV, the lowest energy that is looked at, so no onset is given. A clear window, in which it stays under 1 just above the plasmon, is looked for only where the plasmon lies under 5 eV.", "The absorption of a small sphere of it in water has no strong, clear peak between 0.5 and 5 eV, but rises to 53 μm² per μm³ by 5 eV. The sphere's plasmon needs ε₁ near −3.5 and a small ε₂.", "From 0.80 eV to 0.93 eV, ε₁ is negative for one polarisation and positive for another, and that is the widest of several such stretches. But to count as hyperbolic it has to be larger in size than ε₂ in both, and no such range is 0.05 eV wide. Within that stretch it comes nearest at 0.86 eV, where ε is −1.9 + 56i across c and 1.8 + 55i along c."]}, "run_times": {"this_property": ["r²SCAN single point with independent-particle optics (12 atoms, 256 k-points, 244 bands, k·p interpolation between the k-points): 4.4 min on 4 vCPUs (AMD EPYC)."]}}